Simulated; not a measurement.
{"formula": "BaCa6O(PO4)4", "space_group": "R-3m", "property": "electronic permittivity and Born charges", "method": {"name": "HSE06 perturbation theory, with the ions held, on the structure from r²SCAN", "program": "dft", "known_error": "In our tests of HSE06 on 19 crystals without moments, the electronic permittivity was typically 2% from the measured one, and at worst 35% too low."}, "notes": ["The indices and the reflectance, at normal incidence, hold well below the gap and above the vibrations, and the polarisability is by Clausius and Mossotti's relation. A single permittivity is a mean over directions, and the single index and the reflectance follow from the mean electronic permittivity. The principal indices are listed lowest first, and the birefringence is their spread.", "Tensors have x along a and y in the plane of a and b, and a Born tensor is that of the atom at its site's listed position, with a row for each direction of the field. An element's sites are numbered in the structure's order.", "The structure's stability wasn't tested in HSE06.", "The remaining notes are on the crystal's structure and ground state.", "A measured crystal that otherwise matches it is reported with a distortion to a lower symmetry, which the calculated one lacks.", "The gap in r²SCAN is typically 20 to 30% too narrow, by our tests."], "structure": {"cell": {"a": 7.095, "c": 25.053}, "sites": [["Ba", "3a", 0, 0, 0], ["Ca", "18h", 0.1553, 0.8447, 0.4361], ["P", "6c", 0, 0, 0.1334], ["P", "6c", 0, 0, 0.317], ["O", "3b", 0, 0, 0.5], ["O", "6c", 0, 0, 0.1951], ["O", "6c", 0, 0, 0.3792], ["O", "18h", 0.1173, 0.8827, 0.7048], ["O", "18h", 0.1187, 0.8813, 0.1146]], "relaxed_in": "r²SCAN", "starting_structure": "a calculated one from the Open Quantum Materials Database"}, "values": {"electronic_permittivity": 2.8, "refractive_index": 1.67, "principal_refractive_indices": [1.673, 1.673, 1.674], "birefringence": 0.001, "reflectance_below_the_gap": 0.063, "electronic_polarisability_Å3_per_formula_unit": 32.6, "electronic_permittivity_tensor": [[2.8, 0, 0], [0, 2.8, 0], [0, 0, 2.8]], "born_charges_e": [{"site": "Ba", "mean": 2.82, "tensor": [[2.9, 0, 0], [0, 2.9, 0], [0, 0, 2.64]]}, {"site": "Ca", "mean": 2.41, "tensor": [[2.51, -0.11, -0.14], [-0.11, 2.38, 0.08], [-0.08, 0.04, 2.34]]}, {"site": "P1", "mean": 3.37, "tensor": [[3.44, 0, 0], [0, 3.44, 0], [0, 0, 3.21]]}, {"site": "P2", "mean": 3.36, "tensor": [[3.16, 0, 0], [0, 3.16, 0], [0, 0, 3.76]]}, {"site": "O1", "mean": -2.23, "tensor": [[-2.19, 0, 0], [0, -2.19, 0], [0, 0, -2.32]]}, {"site": "O2", "mean": -1.75, "tensor": [[-1.44, 0, 0], [0, -1.44, 0], [0, 0, -2.37]]}, {"site": "O3", "mean": -1.88, "tensor": [[-1.37, 0, 0], [0, -1.37, 0], [0, 0, -2.91]]}, {"site": "O4", "mean": -1.75, "tensor": [[-2.06, 0.38, -0.23], [0.38, -1.62, 0.13], [-0.19, 0.11, -1.56]]}, {"site": "O5", "mean": -1.79, "tensor": [[-2.27, 0.5, 0.2], [0.5, -1.7, -0.12], [0.27, -0.16, -1.39]]}]}, "ground_state": {"method": "r²SCAN", "program": "dft", "energy_above_hull_meV_per_atom": 0, "magnetic_order": "none"}, "run_times": {"this_property": ["HSE06 single point (28 atoms, 2×2×2 k-mesh): 11 s on 16 vCPUs (Intel Xeon).", "HSE06 DFPT permittivity and Born charges with their ground state (28 atoms, 2×2×2 k-mesh, further k-points of its own for the field's response): 81 s on 16 vCPUs (Intel Xeon).", "Together these used 25 vCPU-minutes."]}}